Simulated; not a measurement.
{"material": "amorphous SiO₂/largely crystalline HfO₂ with an oxide layer of 75% Ac and 25% Y", "family": "dipole layers between amorphous silica and largely crystalline hafnia", "design": {"dopant": "Y", "codopant": "Ac", "share": 75}, "added_cations_1e14_per_cm2": {"Ac": 5.44, "Y": 1.81}, "method": "Learned potentials made this structure. NEP89 quenched the two films, and PET-MAD relaxed them, and then, with every mass set to 25 u, melted the middle of the stack at 5000 K, held it at 3200 K for 4.5 ps, cooled it to 1400 K in 9 ps and then to 100 K, and relaxed it. r²SCAN at 500 eV (PAW, Γ point, dipole correction) then relaxed it for up to 12 steps, towards 0.12 eV/Å. Atoms tagged 0 stayed where the potentials put them, and those tagged 2 moved as one body. The undoped stacks' and crystalline oxides' values were calculated beforehand in the DFT code, with the same PAW files. A threshold shift is the vacuum step of a blank, which is the same stack with a layer of HfO₂, less this stack's.", "check_against_measurements": "This method missed its check: for six elements, differences between mean shifts were 0.32 V off, where 0.25 was allowed and predicting no change gives 0.44. That supports a large change's direction, and not its size. The other quantities are unchecked. No measured shift was compared for Ac. Measured with Y alone, in other stacks: −0.14 V for 0.1 nm of its oxide, and −0.22 V for 0.7 nm (Zheng et al., IEEE Transactions on Electron Devices, 2022).", "limits": "There is no silicon channel, gate metal or fixed charge, and the layer was put at the interface by hand. The potentials have no explicit long-range electrostatics. PET-MAD's energies favour large dipoles more than r²SCAN's do, so it probably exaggerates differences between layers. The slab's free faces can set its gap. The melt's height is fixed by an assumed volume for each oxide, which the added thickness mostly repeats.", "note": "This is one small glass. Its step scatters from glass to glass by 0.6 to 1.2 V, depending on the layer, so only the mean of many is a prediction. A state's shares are as the DFT code divides it among the atoms, and another division would give other shares.", "zero_of_the_shifts": "The blank only adds HfO₂ to HfO₂, which should shift nothing, yet its vacuum step lies 0.26 ± 0.05 V from that of the stack with no layer, for an unknown cause. So the zero of these shifts is unsure by about that much, and those from the blank were mostly more negative than the measured ones.", "threshold_shift_of_all_cells_V": {"mean": -0.555, "standard_error": 0.07, "cells": 128, "mean_from_the_stack_with_no_layer": -0.291}, "r2SCAN": {"vacuum_step_hafnia_less_silica_eV": 0.141, "slab_gap_eV": 2.966, "highest_filled_state_shares": {"O": 0.95, "Si": 0.02, "Hf": 0.0, "Ac": 0.02, "Y": 0.0}, "lowest_empty_state_shares": {"O": 0.61, "Si": 0.36, "Hf": 0.0, "Ac": 0.02, "Y": 0.0}, "threshold_shift_V": -0.908, "largest_force_left_eV_per_angstrom": 0.812, "dopants": {"Ac": {"effective_coordination_number": 5.48, "oxygen_bond_angstrom": 2.512, "share_of_its_oxygens_on_Si": 0.52, "share_of_its_oxygens_on_Hf": 0.52}, "Y": {"effective_coordination_number": 5.21, "oxygen_bond_angstrom": 2.263, "share_of_its_oxygens_on_Si": 0.5, "share_of_its_oxygens_on_Hf": 0.5}}, "Si_O_Si_bridges": 40, "oxygens_on_one_Si": 16, "O_O_bonds": 0}, "structure_from_the_learned_potentials": {"cell_angstrom": [10.5, 10.5, 30.0], "elements": "O Si Si O O Si Si O O Si O O O O O O Si Si O O O O O Si O O O O O Si O O Si Si Si O O O O O Si O Si O O Si O Si O O O O O O Si Si Si O Si O Si O O O O O Si Si Si O O O O O Hf O O O O O Hf O Hf O Hf O O O O Hf O O O O O Hf O Hf Hf O Hf O O Hf Hf O O O O Hf O O Hf O O Hf Hf O Hf Hf O Hf Hf O O O Hf O O O O Hf O Hf O O Hf Hf O O O O O O O O O O Ac O O O Ac Ac O O Ac O Y O Y Ac Ac O", "tags": "10001001011011011111001100001111101001110010110010011001110010110010011122221221212122121122222112222121121211221221121211111121211221122211111111111111111111111111", "positions_angstrom": [[4.434, 10.428, 10.095], [0.858, 0.258, 6.63], [0.683, 7.931, 6.283], [0.767, 7.976, 7.913], [5.004, 2.034, 11.778], [5.648, 7.048, 6.537], [1.409, 3.101, 6.696], [1.85, 1.976, 16.22], [6.904, 7.275, 5.485], [1.166, 5.927, 11.666], [9.938, 9.418, 13.048], [8.52, 2.298, 8.158], [2.217, 8.468, 9.676], [5.287, 8.773, 11.883], [2.857, 6.079, 8.002], [2.418, 5.974, 10.56], [3.358, 9.764, 15.158], [5.132, 7.955, 13.378], [8.534, 7.873, 11.719], [4.126, 2.291, 9.179], [10.346, 3.455, 6.437], [1.143, 9.414, 5.749], [4.436, 6.533, 12.918], [10.06, 8.54, 11.706], [4.306, 6.373, 5.881], [8.108, 4.556, 6.936], [7.948, 8.412, 7.569], [8.141, 2.042, 5.685], [6.667, 7.164, 13.587], [7.706, 2.654, 9.504], [10.408, 5.205, 10.959], [4.448, 7.519, 9.702], [8.052, 6.744, 12.891], [8.178, 8.204, 5.949], [5.028, 8.906, 10.312], [1.36, 10.481, 8.153], [1.685, 6.778, 5.755], [0.736, 7.469, 11.898], [6.495, 9.158, 9.6], [3.525, 0.755, 14.5], [8.206, 0.493, 6.238], [6.148, 6.028, 7.685], [2.65, 2.819, 9.493], [6.993, 0.261, 7.333], [1.79, 9.571, 15.61], [3.286, 2.08, 15.437], [1.627, 2.932, 8.283], [8.802, 3.104, 6.762], [10.302, 9.312, 10.227], [5.395, 8.51, 7.266], [6.852, 3.969, 9.188], [8.724, 3.261, 10.613], [7.924, 5.387, 11.972], [9.749, 0.4, 6.753], [2.838, 5.842, 6.408], [5.04, 1.448, 10.319], [8.857, 4.912, 10.723], [9.113, 6.631, 14.105], [6.639, 9.308, 8.002], [1.596, 1.596, 6.062], [8.916, 1.533, 14.889], [2.412, 4.269, 6.123], [4.402, 2.084, 16.63], [6.685, 1.454, 9.94], [9.667, 7.594, 5.759], [8.064, 9.692, 5.244], [2.923, 7.009, 9.406], [0.899, 9.18, 9.004], [7.376, 5.182, 8.254], [8.464, 5.756, 9.338], [1.655, 5.177, 12.977], [2.299, 3.204, 10.927], [4.596, 6.591, 22.945], [4.266, 8.341, 24.756], [3.117, 10.091, 24.33], [7.075, 4.841, 24.71], [5.939, 1.371, 21.18], [9.519, 8.344, 24.753], [7.118, 10.094, 22.75], [4.095, 10.345, 20.121], [0.454, 1.341, 23.223], [3.141, 2.371, 19.259], [5.71, 4.84, 23.231], [9.326, 5.101, 17.288], [3.12, 3.091, 24.327], [1.823, 4.846, 24.706], [5.986, 0.029, 18.401], [7.123, 6.585, 22.748], [8.887, 6.955, 20.449], [6.179, 10.084, 20.366], [4.594, 3.091, 22.937], [4.592, 10.094, 22.945], [9.845, 6.595, 22.94], [1.821, 1.341, 24.696], [9.518, 4.846, 24.756], [2.165, 9.97, 20.521], [5.718, 5.009, 21.132], [8.374, 6.592, 24.333], [5.708, 1.343, 23.235], [9.516, 1.337, 24.751], [8.372, 3.092, 24.338], [9.515, 2.908, 15.468], [1.868, 3.095, 22.744], [4.072, 0.862, 18.299], [6.71, 3.193, 20.623], [7.124, 3.092, 22.752], [2.65, 8.054, 20.35], [9.844, 3.095, 22.948], [2.53, 5.467, 16.827], [10.053, 8.623, 15.068], [9.838, 10.091, 22.935], [7.077, 8.341, 24.702], [9.905, 5.203, 19.422], [1.868, 10.088, 22.743], [1.872, 6.591, 22.743], [1.751, 3.313, 20.429], [6.949, 6.555, 20.168], [4.263, 1.346, 24.756], [3.844, 6.544, 20.805], [3.12, 6.59, 24.331], [4.958, 6.532, 19.168], [0.73, 0.454, 16.938], [9.62, 0.778, 20.047], [0.639, 7.096, 15.631], [0.382, 4.755, 21.144], [0.218, 9.41, 20.181], [0.459, 4.845, 23.229], [2.152, 10.422, 18.422], [1.825, 8.343, 24.7], [10.384, 9.044, 17.296], [8.178, 9.836, 19.897], [8.372, 10.091, 24.332], [7.074, 1.346, 24.711], [9.388, 8.295, 19.004], [5.78, 8.172, 21.069], [4.265, 4.837, 24.751], [0.458, 8.345, 23.225], [5.706, 8.342, 23.231], [7.552, 1.203, 15.775], [0.878, 1.346, 20.999], [0.326, 6.846, 18.789], [8.434, 2.282, 20.264], [2.97, 4.937, 20.209], [4.193, 9.764, 16.588], [8.522, 1.538, 13.349], [9.806, 1.124, 18.153], [8.207, 8.554, 15.779], [0.497, 3.568, 18.932], [4.358, 4.427, 17.862], [6.471, 4.8, 16.661], [3.771, 8.488, 14.259], [5.883, 2.784, 18.893], [0.828, 4.702, 15.394], [2.13, 7.663, 17.473], [7.552, 7.47, 18.332], [7.833, 4.739, 19.626], [3.966, 4.351, 12.553], [6.01, 9.447, 14.138], [6.525, 9.869, 16.26], [9.959, 0.322, 15.306], [7.862, 6.362, 16.337], [7.286, 10.402, 12.451], [7.962, 3.03, 17.483], [3.266, 3.459, 14.627]]}, "structure_after_r2SCAN": {"cell_angstrom": [10.5, 10.5, 30.0], "elements": "O Si Si O O Si Si O O Si O O O O O O Si Si O O O O O Si O O O O O Si O O Si Si Si O O O O O Si O Si O O Si O Si O O O O O O Si Si Si O Si O Si O O O O O Si Si Si O O O O O Hf O O O O O Hf O Hf O Hf O O O O Hf O O O O O Hf O Hf Hf O Hf O O Hf Hf O O O O Hf O O Hf O O Hf Hf O Hf Hf O Hf Hf O O O Hf O O O O Hf O Hf O O Hf Hf O O O O O O O O O O Ac O O O Ac Ac O O Ac O Y O Y Ac Ac O", "tags": "10001001011011011111001100001111101001110010110010011001110010110010011122221221212122121122222112222121121211221221121211111121211221122211111111111111111111111111", "positions_angstrom": [[4.498, 10.415, 10.238], [0.858, 0.258, 6.63], [0.683, 7.931, 6.283], [0.767, 7.976, 7.913], [5.182, 2.115, 11.762], [5.648, 7.048, 6.537], [1.409, 3.101, 6.696], [2.318, 2.465, 15.944], [6.904, 7.275, 5.485], [1.205, 5.983, 11.622], [10.31, 9.626, 12.957], [8.52, 2.298, 8.158], [2.284, 8.522, 9.596], [5.62, 8.912, 12.004], [2.857, 6.079, 8.002], [2.443, 5.998, 10.492], [3.86, 10.122, 15.159], [5.42, 8.114, 13.533], [8.717, 7.883, 11.85], [4.119, 2.223, 9.184], [10.346, 3.455, 6.437], [1.143, 9.414, 5.749], [4.662, 6.766, 13.002], [10.166, 8.629, 11.734], [4.306, 6.373, 5.881], [8.108, 4.556, 6.936], [7.948, 8.412, 7.569], [8.141, 2.042, 5.685], [6.933, 7.216, 13.773], [7.725, 2.664, 9.507], [10.411, 5.266, 10.965], [4.5, 7.55, 9.866], [8.203, 6.706, 12.911], [8.178, 8.204, 5.949], [5.179, 8.926, 10.464], [1.36, 10.481, 8.153], [1.685, 6.778, 5.755], [0.855, 7.536, 11.822], [6.54, 9.153, 9.583], [4.12, 1.075, 14.418], [8.206, 0.493, 6.238], [6.148, 6.028, 7.685], [2.642, 2.778, 9.505], [6.993, 0.261, 7.333], [2.253, 10.092, 15.56], [3.803, 2.474, 15.255], [1.627, 2.932, 8.283], [8.802, 3.104, 6.762], [10.327, 9.323, 10.199], [5.395, 8.51, 7.266], [6.852, 3.969, 9.188], [8.735, 3.305, 10.594], [7.851, 5.467, 11.867], [9.749, 0.4, 6.753], [2.838, 5.842, 6.408], [5.082, 1.447, 10.325], [8.865, 4.959, 10.707], [9.266, 6.224, 13.996], [6.639, 9.308, 8.002], [1.596, 1.596, 6.062], [9.293, 1.879, 14.668], [2.412, 4.269, 6.123], [4.874, 2.526, 16.483], [6.712, 1.457, 9.891], [9.667, 7.594, 5.759], [8.064, 9.692, 5.244], [2.987, 7.067, 9.405], [0.899, 9.18, 9.004], [7.376, 5.182, 8.254], [8.495, 5.757, 9.286], [1.802, 5.26, 12.892], [2.321, 3.204, 10.927], [5.03, 7.171, 22.748], [4.7, 8.921, 24.559], [3.551, 10.671, 24.133], [7.509, 5.421, 24.512], [6.366, 1.931, 21.016], [9.953, 8.924, 24.556], [7.551, 10.675, 22.553], [4.58, 10.871, 19.985], [0.888, 1.921, 23.026], [3.544, 2.925, 19.122], [6.144, 5.42, 23.034], [9.679, 5.497, 17.141], [3.554, 3.671, 24.13], [2.256, 5.427, 24.509], [6.542, 0.611, 18.297], [7.557, 7.165, 22.551], [9.183, 7.471, 20.167], [6.666, 10.625, 20.26], [5.027, 3.671, 22.74], [5.026, 10.674, 22.748], [10.279, 7.175, 22.743], [2.255, 1.921, 24.499], [9.952, 5.427, 24.559], [2.612, 10.547, 20.315], [6.098, 5.608, 20.914], [8.807, 7.172, 24.136], [6.142, 1.924, 23.037], [9.95, 1.917, 24.554], [8.806, 3.672, 24.141], [9.693, 3.296, 15.295], [2.302, 3.675, 22.546], [4.626, 1.467, 18.234], [7.071, 3.759, 20.423], [7.558, 3.672, 22.554], [3.075, 8.631, 20.17], [10.278, 3.675, 22.75], [2.851, 5.941, 16.655], [10.562, 9.223, 14.966], [10.272, 10.672, 22.738], [7.511, 8.921, 24.504], [10.248, 5.687, 19.191], [2.302, 10.668, 22.546], [2.306, 7.171, 22.546], [2.152, 3.892, 20.236], [7.272, 7.1, 19.773], [4.696, 1.926, 24.558], [4.254, 7.108, 20.613], [3.554, 7.17, 24.134], [5.286, 7.13, 18.9], [1.218, 1.023, 16.823], [10.042, 1.37, 19.844], [0.882, 7.544, 15.432], [0.747, 5.308, 20.95], [0.658, 9.962, 20.004], [0.893, 5.426, 23.032], [2.608, 11.056, 18.292], [2.259, 8.923, 24.503], [10.803, 9.631, 17.175], [8.648, 10.392, 19.772], [8.806, 10.671, 24.135], [7.508, 1.926, 24.514], [9.837, 8.85, 18.85], [6.219, 8.696, 20.859], [4.699, 5.417, 24.553], [0.892, 8.925, 23.028], [6.14, 8.923, 23.034], [7.886, 1.335, 15.421], [1.282, 1.926, 20.823], [0.682, 7.345, 18.61], [8.791, 2.834, 20.015], [3.345, 5.534, 20.012], [4.662, 10.148, 16.6], [8.955, 1.858, 13.112], [10.214, 1.682, 17.953], [8.73, 8.894, 15.475], [0.92, 4.09, 18.734], [4.697, 4.938, 17.633], [6.848, 5.271, 16.535], [4.003, 8.732, 14.329], [6.151, 3.228, 18.767], [1.061, 5.084, 15.301], [2.533, 8.124, 17.302], [7.896, 8.195, 18.014], [8.143, 5.259, 19.372], [4.168, 4.679, 12.29], [6.233, 9.458, 14.399], [7.045, 9.981, 16.423], [10.488, 0.863, 15.138], [8.302, 6.73, 15.991], [6.945, 11.19, 12.897], [8.199, 3.401, 17.246], [3.928, 3.805, 14.404]]}, "run_times": ["melt and quench of 2 cells with the learned potential PET-MAD, 64 runs (164 atoms): 2,298 to 8,428 s each on 4 vCPUs (AMD EPYC, Intel Xeon).", "r²SCAN relaxation, 128 runs (164 atoms): 363 to 3,059 s each on 16 vCPUs (AMD EPYC, Intel Xeon).", "HSE06 single point, 4 runs (164 atoms): 1,008 to 1,417 s each on 16 vCPUs (AMD EPYC, Intel Xeon)."]}